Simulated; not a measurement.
{"formula": "AgCrP2S6", "space_group": "P2/c", "property": "surface energy and band edges", "of": {"face": "(1 0 0)", "termination": "S, with 2 S at 0.34 Å beneath it as cut"}, "method": {"name": "r²SCAN+rVV10 on a slab, with HSE06 for the band edges that are marked so", "program": "dft", "known_error": "Magnets with a gap are untested, and on ten faces of other crystals ionisation energies were on average 0.8 eV too low in r²SCAN and 0.4 eV off in HSE06, and up to 1.7 and 1.1 too low."}, "notes": ["The slab was started in the crystal's magnetic order, and no other was tried at the face.", "Layers, chains or molecules can stay where the learned potential left them, with forces under the limit, so the outer atoms' moves are unsure.", "The moments are sizes, for each element's outermost atoms, however deep those lie. Each is within a sphere whose radius is about 0.4 of its atom's shortest bond, so a change in that bond at the face changes the value by that alone.", "The cut breaks no bond between nearest neighbours.", "The slab's atoms weren't shaken in DFT, so any distortion that orders the orbitals at the face may have been missed. In our tests with a U on six faces whose ions have a choice of orbitals, shaking lowered two surface energies, by 12 and 23%.", "The slab is bare and stoichiometric. A learned potential (PET-OMat) chose its cut and starting positions, from which r²SCAN+rVV10 relaxed it, with its middle held. A reconstruction may have been missed.", "The remaining notes are on the crystal's structure and ground state.", "Without a U, the gap in r²SCAN+rVV10 of a compound with moments on an open d shell can be several times too narrow.", "r²SCAN+rVV10 can choose the wrong magnetic order, or give one to a crystal that really has none."], "values": {"surface_energy_J_per_m2": 0.14, "cleavage_energy_meV_per_A2": 17.8, "ionisation_energy_eV": 6.15, "electron_affinity_eV": 4.66, "ionisation_energy_hse06_eV": 6.57, "electron_affinity_hse06_eV": 4.34, "gap_at_face_eV": 1.49, "tensile_surface_stress_averaged_over_directions_N_per_m": 0.0, "outer_atoms_move_out_from_slab_middle_A": {"S": 0.04}, "moment_within_spheres_of_topmost_atoms_μB": {"Cr": 2.71}, "their_moment_within_spheres_in_the_crystal_μB": {"Cr": 2.7}}, "structure": {"cell": {"a": 6.763, "b": 10.6, "c": 5.877, "beta": 105.81}, "sites": [["Ag", "2e", 0, 0.0626, 0.25], ["Cr", "2e", 0, 0.4217, 0.25], ["P", "4g", 0.1695, 0.2536, 0.797], ["S", "4g", 0.2282, 0.4232, 0.9913], ["S", "4g", 0.2375, 0.2696, 0.4824], ["S", "4g", 0.2847, 0.1033, 0.9817]], "relaxed_in": "r²SCAN+rVV10", "starting_structure": "a measured one from the Crystallography Open Database", "slab": {"atoms": 120, "thickness_A": 19.5, "surface_cell": {"a": 5.88, "b": 21.2, "gamma": 90.0}}}, "ground_state": {"method": "r²SCAN+rVV10", "program": "dft", "energy_above_hull_meV_per_atom": 0, "magnetic_order": "antiferromagnetic"}, "run_times": {"this_property": ["The learned potential PET-OMat, first guess at the structure, which DFT may not use (40 atoms): 9 s on 4 vCPUs (AMD EPYC).", "The learned potential PET-OMat, screening and relaxations of candidate slabs, 3 runs: from 93 s (at most 96 atoms, 1 face) to 17 min (at most 200 atoms, 12 faces) on 16 vCPUs (AMD EPYC), summing to 22 min.", "r²SCAN+rVV10 relaxation in a fixed cell, 4 runs (spin-polarised, cell with vacuum): from 33 s (40 atoms, 9 k-points, 6 steps) to 68 s (80 atoms, 9 k-points, 2 steps) on 16 vCPUs (AMD EPYC), summing to 3.4 min.", "r²SCAN+rVV10 single point, 8 runs (spin-polarised): from 18 s (40 atoms, 16 k-points) to 76 s (120 atoms, 4 k-points, cell with vacuum) on 16 vCPUs (AMD EPYC), summing to 5.0 min.", "r²SCAN+rVV10 single point with band energies, 3 runs (spin-polarised): from 13 s (40 atoms, 10 k-points, bands at 1 k-point) to 3.1 min (80 atoms, 12 k-points, bands at 29 k-points, cell with vacuum) on 16 vCPUs (AMD EPYC), summing to 6.3 min.", "HSE06 single point with band energies (40 atoms, 10 k-points, bands at 6 k-points, spin-polarised): 86 s on 32 vCPUs (AMD EPYC).", "HSE06 single point (80 atoms, 3 k-points, spin-polarised, cell with vacuum): 32 min on 32 vCPUs (AMD EPYC).", "HSE06 single point (40 atoms, 6 k-points, spin-polarised, cell with vacuum): 28 min on 16 vCPUs (AMD EPYC).", "Together these used 35 vCPU-hours.", "These runs were for 2 cuts of its faces together."]}}